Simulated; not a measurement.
{"formula": "LiLa4RhO8", "space_group": "Cmmm", "property": "band gap", "method": {"name": "HSE06, without phonons or spin–orbit coupling", "program": "dft", "known_error": "In our one test on a magnet of a 4d or 5d metal HSE06's gap was about 2 eV wider than the measured one, and in 44 magnetic insulators of 3d metals it missed by 0.7 eV on average."}, "notes": ["Whether the gap is direct is judged in the zone of the magnetic cell, which is twice as large as the crystal's primitive cell and folds its bands.", "The remaining notes are on the crystal's structure and ground state.", "r²SCAN can choose the wrong magnetic order, or give one to a crystal that really has none."], "caution": "Some of these results are doubtful; see the notes after them.", "values": {"band_gap_eV": 1.84, "gap_type": "indirect, but nearly direct", "least_direct_gap_eV": 1.86}, "structure": {"cell": {"a": 5.746, "b": 12.536, "c": 5.697}, "sites": [["Li", "2a", 0, 0, 0], ["La", "4i", 0, 0.3517, 0], ["La", "4j", 0, 0.1503, 0.5], ["Rh", "2c", 0.5, 0, 0.5], ["O", "8m", 0.25, 0.25, 0.2477], ["O", "8o", 0.2548, 0, 0.2592]], "relaxed_in": "r²SCAN", "starting_structure": "a calculated one, made by putting other elements into a structure from the Materials Project or the Crystallography Open Database and relaxing it with the learned potential PET-OMat"}, "ground_state": {"method": "r²SCAN", "program": "dft", "energy_above_hull_meV_per_atom": 17, "band_gap_eV": 0.52, "magnetic_order": "antiferromagnetic"}, "notes_on_the_results": {"notes": ["HSE06 can hold up moments and open a false gap in a compound of a 4d or 5d metal that is really a metal, as many ruthenates and molybdates are.", "The remaining notes are on the crystal's structure and ground state.", "The crystal lies 17 meV per atom above another structure of this formula, one built by analogy with a form of LiLa₄NiO₈, in space group Cmmm too but with its atoms arranged differently.", "The ground state leaves out spin–orbit coupling, which is strong on Rh, and can change or remove the moments, and with them the order and any gap."]}, "run_times": {"this_property": ["HSE06 single point with band energies (28 atoms, 18 k-points, bands at 7 k-points, spin-polarised): 3.1 min on 16 vCPUs (AMD EPYC)."]}}